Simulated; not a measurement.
{"step": "SiH3I* → SiH3* + I*", "face": "NiSi₂(111)", "about": "Part of a network of reactions for the thermal atomic layer deposition of NiSi2 on itself. The slab was cut from the crystal at rev-vdW-DF2's lattice (a = 5.437 Å), and is 10.9 Å thick, with its lowest 50% of atoms held and Si outermost. In rev-vdW-DF2 it had the lowest surface energy of 18 endings of 9 low-index faces that aren't polar, each in its smallest cell, at chemical potentials midway between those of the film's equilibria with its two neighbouring solids. In rev-vdW-DF2's tests of this slab with Cl, CO and an adatom, a finer k-mesh than the energies' moved an energy of adsorption by up to 0.02 eV (2.5%), a wider cell (where the site was the same) by 0.009 eV (1.1%), and more held layers by 0.01 eV (1.2%), where the percentages are of those energies' mean size.", "method": "Plane-wave PAW DFT in our DFT code. rev-vdW-DF2 made the structures and vibrations, from starts that learned potentials proposed, and r²SCAN+rVV10, optB88-vdW and RPBE are single points on those structures. optB88-vdW is close kin to rev-vdW-DF2, so their agreement shows little, and RPBE has no dispersion, so it binds large fragments too weakly. A star marks what is adsorbed. Each fragment is alone in its cell on a clean face, where a film that grows is crowded and rough. Energies are electronic, with no zero-point energy unless they say so. The slab is Ni36Si72, with its lowest 54 atoms held, in a cell of 1.15 nm² by 27.5 Å, with a dipole correction. Its k-mesh is 2×2 shifted for structures and 3×3 shifted for energies, which are extrapolated from a Gaussian smearing of 0.2 eV. Each energy had a search for lower electronic states. rev-vdW-DF2's also tested for a magnet, and the other methods have spin only where it found one. Wavenumbers are with the slab held still, so by the reduced mass the stretch of a bond to one of its atoms is too low, by up to about half where that atom is much the lighter. Reactants and products are each at their lowest found, and apart, from runs that aren't among those timed here. For a metal complex that any cycle doses, a whole silane, H2, O2, O3 and N2O, that is only among the forms in which it lands from the gas. Free molecules and solids were relaxed in rev-vdW-DF2 too, in cells and meshes of their own, and each method has one cutoff for them and the slab. Atoms count as bonded within 1.22 times the sum of their covalent radii plus 0.1 Å, and hollows of different stacking aren't told apart.", "search": "The learned potential PET-MAD began 18 scans and 40 guesses with the bonds half made, and refined the lowest, which it also tried at 24 other places. Another learned potential climbed from 32 copies of the lowest tops. DFT tried 1 of the lowest paths, and a lower one may exist. Moves between sites and conformers are taken to be faster than the step. One calculator jumped between all these structures, which is the likely cause of any warning on its trajectory's energy.", "known_errors": ["Against 15 barriers of small molecules on Ru, Rh, Ir and NiAl, derived from measurements (three are those of functionals that match molecular beams, one of them RPBE), the mean absolute error was 0.41 eV (46% of the mean size) in rev-vdW-DF2, 0.50 (55%) in r²SCAN+rVV10, 0.35 (39%) in optB88-vdW and 0.16 (18%) in RPBE. On average rev-vdW-DF2 put the 7 from the gas 0.56 eV (77%) too low, the 5 splittings on the surface 0.29 eV (31%) too low and the 3 recombinations 0.28 eV (22%) too high. In rev-vdW-DF2, 29 differences between them of over 0.2 eV (0.87 on average) were 58% off, and 86% had the right sign. So rev-vdW-DF2 missed our pass mark (0.2 eV and 25%, with differences under 50% off and 85% right in sign). RPBE met it. Trends between faces are barely tested. No measured case had a halogen, a precursor or a large ligand, or was on Mo or a silicide.", "A random 162 steps were searched again on PET-MAD alone, about three times as hard and from another seed. In rev-vdW-DF2 its top was over 0.1 eV lower (about 14% of a typical barrier) in 24, and that much higher in 11. Only 10 of the lower ones were converged saddles that lead to the products, and those were at most 0.5 eV lower.", "As a test of the program alone, VASP made r²SCAN+rVV10 single points on the same structures for 1099 steps of smaller fragments without spin. Its barriers differed from our DFT code's by a mean 0.004 eV (0.6% of their mean size), and by at most 0.03."], "outcome": "The top is a saddle that was converged on DFT's forces, with a negative curvature along its mode. DFT relaxations from its two sides gave the structures before and after it. Those could stop at 0.05 eV/Å, so either may be a shelf and no true minimum.", "top_above_the_reactants_eV": {"rev-vdW-DF2": 0.31, "r²SCAN+rVV10": 0.35, "optB88-vdW": 0.37, "RPBE": 0.48, "range": "0.17 eV, 45% of their mean size (0.06 eV without RPBE)"}, "top_above_the_free_molecule_eV": {"rev-vdW-DF2": -0.07, "r²SCAN+rVV10": -0.04, "optB88-vdW": -0.1, "RPBE": 0.65, "range": "0.75 eV, 349% of their mean size (0.06 eV without RPBE)", "signs": "differ, but only by RPBE's"}, "reaction_energy_eV": {"rev-vdW-DF2": -1.0, "r²SCAN+rVV10": -1.17, "optB88-vdW": -0.99, "RPBE": -0.88, "range": "0.29 eV, 29% of their mean size (0.18 eV without RPBE)", "signs": "agree"}, "rates": {"about": "By transition-state theory, at kT/h over the highest in free energy of the top and the two sides, with no tunnelling, diffusion or count of equivalent paths. Where two fragments meet, a constant is per site, and is to be multiplied by both coverages. The adsorbate's atoms vibrate harmonically on a rigid slab, with imaginary modes and those under 50 cm⁻¹ raised to that, which understates the entropy of what is loosely bound.", "°C": [200, 300, 400], "forward": {"rev-vdW-DF2_zero_point_change_to_the_top_eV": -0.03, "rev-vdW-DF2_prefactor_over_the_top_at_300_°C_per_s": "5.9e+11", "log10_rate_constant_per_s": {"rev-vdW-DF2": [8.7, 9.3, 9.6], "r²SCAN+rVV10": [8.4, 9.0, 9.4], "optB88-vdW": [8.2, 8.8, 9.3], "RPBE": [7.0, 7.8, 8.4], "range": [1.7, 1.5, 1.2], "range_without_RPBE": [0.5, 0.5, 0.3]}}, "backward": {"rev-vdW-DF2_zero_point_change_to_the_top_eV": -0.01, "rev-vdW-DF2_prefactor_over_the_top_at_300_°C_per_s": "8.9e+11", "log10_rate_constant_per_s": {"rev-vdW-DF2": [-1.9, 0.5, 2.2], "r²SCAN+rVV10": [-4.1, -1.3, 0.7], "optB88-vdW": [-2.4, 0.1, 1.9], "RPBE": [-2.4, 0.1, 1.8], "range": [2.2, 1.8, 1.5], "range_without_RPBE": [2.2, 1.8, 1.5]}}, "from_the_gas": {"about": "Of an ideal gas that is trapped at every collision, and then either leaves or takes this step, on 15 sites a nm².", "collisions_per_site_and_s_at_10_Pa": [6400.0, 5800.0, 5400.0], "log10_chance_per_collision": {"rev-vdW-DF2": [-3.3, -3.3, -3.2], "r²SCAN+rVV10": [-3.6, -3.6, -3.5], "optB88-vdW": [-3.0, -3.0, -3.0], "RPBE": [-11.0, -9.6, -8.6], "range": [8.0, 6.6, 5.6], "range_without_RPBE": [0.6, 0.6, 0.5]}}}, "in_rev-vdW-DF2": {"apart": {"SiH3I*": "no bond to the slab", "I*": "I to 1 Si", "SiH3*": "Si to 1 Si"}, "along_the_path": {"before": {"eV_against_the_top_on_the_structures_mesh": -0.3, "parting_Si1–I5_Å": 2.47, "bonded": "no bond to the slab"}, "top": {"eV_against_the_top_on_the_structures_mesh": 0.0, "parting_Si1–I5_Å": 2.64, "bonded": "Si to 1 Si; I to 1 Si"}, "after": {"eV_against_the_top_on_the_structures_mesh": -1.25, "parting_Si1–I5_Å": 4.29, "bonded": "Si to 1 Si; I to 1 Si"}}, "at_the_top": {"bonds_to_the_slab_Å": {"Si1–Si(s)": [2.82], "I5–Si(s)": [3.03]}, "own_bonds_Å": {"Si1–H2": 1.5, "Si1–H3": 1.49, "Si1–H4": 1.49, "Si1–I5": 2.64}, "bader_charge_e": -0.04, "bader_charges_e": {"Si1": 2.26, "H2": -0.62, "H3": -0.63, "H4": -0.63, "I5": -0.41}, "work_function_eV": {"clean": 4.74, "with_it": 4.72}, "largest_move_of_a_slab_atom_Å": 0.08, "wavenumbers_cm-1": "139i 22 35 76 107 185 326 541 634 716 740 929 1948 2142 2165", "structure_Å": "Si1 0.00 0.00 2.46; H2 -1.15 0.26 1.52; H3 1.37 -0.57 2.33; H4 -0.12 0.90 3.64; I5 -1.09 -2.33 3.05; Si(s) 0.89 1.20 0.07; Si(s) -1.02 -2.19 0.02"}}, "notes": ["SiH3I* is taken as it lands from the gas, with no full bond from its Si to the slab. A form with one may be much lower, and may be the one in which it lands on another face.", "In RPBE the reactant lies above the free molecule at this structure, so that method's rates here mean little."], "run_times": ["a search for a fragment's poses with the learned potential PET-MAD (113 atoms): 282 s on 16 vCPUs (AMD EPYC).", "a search for a step's saddles with the learned potential PET-MAD (113 atoms): 2,904 s on 16 vCPUs (AMD EPYC).", "rev-vdW-DF2 search for a saddle and its ends in our DFT code, with the learned potential PET-MAD choosing the steps (113 atoms): 563 s on 16 vCPUs (Intel Xeon).", "rev-vdW-DF2 relaxation of a slab in our DFT code (108 atoms): 33 s on 16 vCPUs (AMD EPYC).", "rev-vdW-DF2 single point on a slab in our DFT code, with a search for lower electronic states, 3 runs (108 to 113 atoms): 26 to 305 s each on 16 vCPUs (AMD EPYC).", "r²SCAN+rVV10 single point on a slab in our DFT code, with a search for lower electronic states, 2 runs (108 to 113 atoms): 128 to 220 s each on 16 vCPUs (AMD EPYC).", "optB88-vdW single point on a slab in our DFT code, with a search for lower electronic states, 2 runs (108 to 113 atoms): 47 to 68 s each on 16 vCPUs (AMD EPYC).", "RPBE single point on a slab in our DFT code, with a search for lower electronic states, 2 runs (108 to 113 atoms): 45 to 100 s each on 16 vCPUs (AMD EPYC, Intel Xeon).", "searches for saddles and their ends with a learned potential, and not DFT (113 atoms): 11 s on one shared H100.", "rev-vdW-DF2 force constants of an adsorbate by finite differences in our DFT code (113 atoms): 389 s on 16 vCPUs (AMD EPYC)."]}